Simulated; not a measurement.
{"formula": "Pd14CuAu", "space_group": "Amm2", "property": "magnetocrystalline anisotropy and orbital moments", "method": {"name": "r²SCAN with spin–orbit coupling, in the projected form, by second variation, summed by tetrahedra, without the spins' canting", "program": "dft", "known_error": "On 20 ferromagnetic metals in our tests, given their measured structures and orders, it had the measured easy direction for 16 and the anisotropy constant within a factor of two for 10, but another order can reverse its sign. r²SCAN has no unique form for spins that can tilt. On 60 random magnets with small cells, in the DFT code but with smearing, older PAW data and coarser k-meshes, the spin–orbit part in its multicollinear form, which we trust less, differed from the projected form's by a median of 21%, and had the other sign for 6."}, "notes": ["With so heavy an element, second variation can be a third off a self-consistent result.", "The anisotropy is for 0 K, and includes the dipolar energy. We haven't tested the orbital moments against measurements.", "An element's sites are numbered as they come in the structure."], "caution": "Some of these results are doubtful; see the notes after them.", "values": {"anisotropy_constant_MJ_per_m3": 0.17, "anisotropy_energy_meV_per_magnetic_atom": 0.018, "easy_axis": "b", "hard_axis": "a", "direction_is_clear_of_the_k_point_error": false, "spin_magnetisation_T": 0.25, "orbital_moments_μB": {"spins along b": {"Pd1": 0.064, "Pd2": 0.068, "Pd3": 0.043, "Pd4": 0.052, "Pd5": 0.055, "Pd6": 0.033, "Pd7": 0.039, "Cu": 0.003, "Au": 0.038}, "spins along c": {"Pd1": 0.061, "Pd2": 0.064, "Pd3": 0.045, "Pd4": 0.049, "Pd5": 0.056, "Pd6": 0.039, "Pd7": 0.043, "Cu": 0.003, "Au": 0.025}}}, "structure": {"cell": {"a": 9.096, "b": 5.499, "c": 9.566}, "sites": [["Pd", "2a", 0, 0, 0], ["Pd", "2a", 0, 0, 0.4993], ["Pd", "4c", 0.248, 0, 0.6648], ["Pd", "4c", 0.2535, 0, 0.1667], ["Pd", "4d", 0, 0.2492, 0.2499], ["Pd", "4e", 0.5, 0.2493, 0.5799], ["Pd", "8f", 0.2515, 0.2474, 0.4152], ["Cu", "2b", 0.5, 0, 0.3303], ["Au", "2b", 0.5, 0, 0.8295]], "relaxed_in": "r²SCAN", "starting_structure": "a calculated one from the Alexandria database"}, "ground_state": {"method": "r²SCAN", "program": "dft", "energy_above_hull_meV_per_atom": 20, "magnetic_order": "ferromagnetic"}, "notes_on_the_results": {"notes": ["Spin–orbit coupling is added to the collinear state by second variation. In r²SCAN the spin moments within atomic spheres are Pd1 0.44, Pd2 0.44, Pd3 0.36, Pd4 0.39, Pd5 0.47, Pd6 0.30, Pd7 0.36, Au 0.05 μB.", "The easiest direction comes out as b. Spins along c cost 0.0182 meV per magnetic atom more, and along a, the hardest, 0.1659. The barrier between the first two is K = 0.170 MJ/m³, to within about 0.098 from the k-points and how they are summed. K is too near its error, so which direction is easier isn't settled.", "In meV per magnetic atom, the energy along c less that along b is made of +0.0215 from spin–orbit coupling in second variation with smearing, −0.0034 from removing the smearing and +0.0001 from the dipolar fields between the atoms (without a sample's shape). Half the change in each element's spin–orbit energy is Pd −0.0103, Cu −0.0003, Au +0.0300. That splits what two elements cause together equally between them, and would add up to the first part if second order were exact.", "Orbital moments are means over a site's atoms, projected on orthogonalised (Löwdin) atomic orbitals, in second variation, and positive where parallel to the atom's spin.", "The anisotropy field 2|K|/M would be 1.70 T and the hardness 1.83, but no field, magnetic hardness or energy product is given as a value, since K's sign isn't settled.", "The dipolar part is summed over the spin density of the run without spin–orbit coupling. It leaves out each atom's field on itself, taking an atom to be all the points that lie nearest to it.", "In its projected form, r²SCAN sees the spin density only along the direction that is being tested, so a tilt of the spins away from that direction has no exchange field. Symmetry lets the spins cant when they lie along some of these directions. The projected form leaves out the energy of that canting, which can exceed the whole anisotropy, and reverse its sign.", "The finest k-mesh has 5,292 points. The directions' energies are summed on it by tetrahedra, which have no smearing but converge more slowly with the k-mesh. The density, the spin and orbital moments and the elements' shares have a Gaussian smearing of 0.1 eV. The PAW data and the cutoff, of 495 eV, are the defaults of the DFT code.", "The remaining notes are on the crystal's structure and ground state.", "DFT often gives a metal weak moments that the real one lacks, so this one's may not be real."]}, "run_times": {"this_property": ["r²SCAN single point (16 atoms, 196 k-points, spin-polarised): 44 s on 8 vCPUs (Intel Xeon).", "NumPy and SciPy, dipolar sum over the spin density: 6 s on 8 vCPUs (Intel Xeon).", "r²SCAN single point with force-theorem magnetic anisotropy, continued from the converged state, 2 runs (16 atoms, 196 k-points, spin-polarised): 8.7 min (1,568-point k-mesh for the non-self-consistent bands) and 26 min (5,292-point k-mesh for the non-self-consistent bands) on 8 vCPUs (Intel Xeon).", "Together these used 4.7 vCPU-hours."]}}